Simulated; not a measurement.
{"subject": "Diffusion of Pd in place of Ni, with one Ni vacancy, along the Σ3 (112)[1-10] symmetric tilt boundary of NiAl (CsCl type)", "series": ["Vacancies, alone or with a guest, diffusing along the Σ3 (112)[1-10] symmetric tilt boundary of NiAl (CsCl type), in which the moving element changes", "Diffusion of Pd in place of Ni, with one Ni vacancy, along grain boundaries of NiAl (CsCl type), in which the boundary changes"], "method": "Plane-wave PAW r²SCAN, at a cutoff of 480 eV, with no spin–orbit coupling, zero-point energy, tunnelling or entropy. The periodic cell has 176 sites and one defect, 9.5 Å from its images. Its size is fixed, as are the atoms at its second boundary, 13.0 Å away. The perfect crystal's cell has 128 sites, and meshes that are about as dense. A learned potential proposed the defect's forms and the hops between them, some of several atoms at once, within about 4.5 Å of the boundary. An optimiser of ours then relaxed on r²SCAN's forces the forms that might be lowest, and the forms and saddles of the lowest routes, aiming at 0.03 eV/Å, on 5 k-points and with a Gaussian smearing of 0.25 eV. Those runs had no spin. It passed by those of the host's hops that the potential, corrected by the case's DFT results, put about 0.3 eV or more under their route's top. For some lesser hop it found only a path that stays under the route's top, and no saddle. Hops in which atoms pass from site to site in a ring round the cell, or that take an antisite about half its width from the rest of the defect, were left out. Each relaxed hop was traced from end to end, in steps that move no atom by more than about 1 Å, so a short one may have no points but its ends and its top. No frequencies were calculated. Each energy is a single point on 29 k-points, with a search for lower electronic states, extrapolated from a smearing of 0.15 eV. There the program solves a few k-points and interpolates to the rest, and the search's trials take a coarser mesh. The other methods are such single points on r²SCAN's deciding structures, on 29 k-points, scaled to their own volume of NiAl: PBEsol (360 eV, lengths × 0.9993) and RPBE (360 eV, lengths × 1.0186). Lengths, charges and moments are r²SCAN's. A route is a chain of hops that carries Pd on without end, at least partly along the named direction, and its migration barrier is its highest point over that defect's lowest form. A guest and its vacancy or extra atom travel together, within about half the cell's width, so routes on which they part are left out. Of the host's atoms only Ni was sent from site to site, so forms and routes with antisites weren't sought, though any that turned up count. They could raise or lower the barrier. Each migration barrier counts from the lowest state in its own cell, so where the boundary binds the mover it can have a higher one than the crystal and still carry more.", "known_errors": "In random cases without a gap, a second search, twice as hard and on another potential, changed the easiest direction's value by 0.03 eV on average (2% of the mean value), and by over 0.1 eV in 4 of 32, and the other direction's by 0.02 eV on average (1% of the mean value), and by over 0.1 eV in 3 of 32. In tests, mostly of metals' grain boundaries, a new search in a cell of about twice the area changed the easiest direction's value by 0.15 eV on average (8% of the mean value), and by over 0.1 eV in 7 of 12, and the other direction's by 0.13 eV on average (6% of the mean value), and by over 0.1 eV in 3 of 11. One ordered boundary or interface at 0 K isn't a real one, which is more disordered and has many routes. ", "lab_check": "Too few measurements could be compared to pass or fail our migration barriers in conducting compounds. The mean error of r²SCAN was 1.56 eV for 3 loosely measured activation energies of guests in films of TiN (205% of their size, with all of ours too high). Such measurements disagree widely, and a film may have open gaps between its grains.", "clean_boundary": {"method": "r²SCAN", "crystal": "CsCl type", "sigma": 3, "disorientation_deg": 60.0, "energy_J_m2": 0.427, "excess_volume_A": 0.12, "roomiest_hole_radius_A": 1.81, "roomiest_hole_radius_in_the_bulk_A": 1.6, "repeat_in_coincidence_cells": 1, "found_by": "A search of 1,011 trials on interatomic potentials, ranked by the learned PET-MAD, varied the grains' slide, the boundary's number of atoms and its repeat, at the crystal's composition. r²SCAN relaxed the lowest candidates, and this is the lowest of those that ended soundly, or the simplest that ties with it."}, "doubts": ["Some of these results are doubtful; see the notes after them."], "in_the_perfect_crystal": [{"defect": "Pd in place of Ni, with one Ni vacancy", "searched": {"PET-MAD": {"starts": 20, "forms": 4, "paths": 13}, "r²SCAN": {"forms": 4, "paths": 2}}, "forms": [{"form": "A", "Pd": {"neighbours_A": {"Al": [2.53, 2.53, 2.54, 2.54, 2.55, 2.55, 2.55, 2.55], "Ni": [2.85, 2.85, 2.85, 2.85, 2.86]}, "next_atom_beyond_those_A": 4.04, "Voronoi_volume_A3": 12.6, "from_the_nearest_Ni_site_A": 0.03, "Bader_charge_e": -2.57}, "emptiest_Ni_site_before_it_was_emptied": {"neighbours_A": {"Al": [2.48, 2.48, 2.48, 2.48, 2.48, 2.48, 2.48, 2.48], "Ni": [2.86, 2.86, 2.86, 2.86, 2.86, 2.86]}, "next_atom_beyond_those_A": 4.05, "Voronoi_volume_A3": 11.7}, "nearest_atom_to_that_site_now_A": 2.43, "Pd_to_that_A": 2.89, "over_the_lowest_form_eV": {"r²SCAN": 0.0}}, {"form": "B", "Pd": {"neighbours_A": {"Al": [2.54, 2.55, 2.55, 2.55, 2.55, 2.55, 2.56, 2.56], "Ni": [2.86, 2.86, 2.86, 2.86, 2.89, 2.89]}, "next_atom_beyond_those_A": 4.03, "Voronoi_volume_A3": 12.5, "from_the_nearest_Ni_site_A": 0.02, "Bader_charge_e": -2.29}, "emptiest_Ni_site_before_it_was_emptied": {"neighbours_A": {"Al": [2.48, 2.48, 2.48, 2.48, 2.48, 2.48, 2.48, 2.48], "Ni": [2.86, 2.86, 2.86, 2.86, 2.86, 2.86]}, "next_atom_beyond_those_A": 4.05, "Voronoi_volume_A3": 11.7}, "nearest_atom_to_that_site_now_A": 2.39, "Pd_to_that_A": 4.03, "over_the_lowest_form_eV": {"r²SCAN": 0.02}}], "main_hops": [{"hop": 1, "between_forms": ["A", "A"], "atoms_that_move_A": [["Pd", 2.92]], "Pd_at_the_top": {"neighbours_A": {"Al": [2.34, 2.34, 2.34, 2.35]}, "next_atom_beyond_those_A": 3.19, "Voronoi_volume_A3": 16.1}, "top_over_its_two_ends_eV": {"r²SCAN": [2.53, 2.53]}, "top_over_the_lowest_form_eV": {"r²SCAN": 2.53}}, {"hop": 2, "between_forms": ["A", "B"], "atoms_that_move_A": [["Ni", 2.96]], "Ni_at_the_top": {"neighbours_A": {"Al": [2.2, 2.24, 2.27, 2.32]}, "next_atom_beyond_those_A": 2.98, "Voronoi_volume_A3": 15.3}, "top_over_its_two_ends_eV": {"r²SCAN": [2.74, 2.72]}, "top_over_the_lowest_form_eV": {"r²SCAN": 2.74}}], "lowest_route_in_any_direction": {"hops_in_a_repeat": 5, "repeat_A": 2.86, "highest_hop": 2, "migration_barrier_eV": {"r²SCAN": 2.74, "PBEsol": 2.59, "RPBE": 2.33}}}], "at_the_boundary": [{"defect": "Pd in place of Ni, with one Ni vacancy", "searched": {"PET-MAD": {"starts": 76, "forms": 65, "paths": 594}, "r²SCAN": {"forms": 28, "paths": 20, "further_tops_looked_at": 4}}, "forms": [{"form": "A", "Pd": {"height_A": 0.02, "neighbours_A": {"Al": [2.53, 2.55, 2.56, 2.58, 2.59, 2.61, 2.61, 2.7], "Ni": [2.86, 2.86, 2.89, 2.89, 2.9, 2.92]}, "next_atom_beyond_those_A": 4.03, "Voronoi_volume_A3": 13.1, "from_the_nearest_Ni_site_A": 0.03}, "emptiest_Ni_site_before_it_was_emptied": {"height_A": 2.35, "neighbours_A": {"Al": [2.43, 2.43, 2.47, 2.49, 2.49, 2.5, 2.5, 2.52], "Ni": [2.85, 2.85, 2.89, 2.89, 2.9, 2.9]}, "next_atom_beyond_those_A": 4.01, "Voronoi_volume_A3": 11.8}, "nearest_atom_to_that_site_now_A": 2.25, "Pd_to_that_A": 4.94, "over_the_lowest_form_eV": {"r²SCAN": 0.0}}, {"form": "B", "Pd": {"height_A": 0.02, "neighbours_A": {"Al": [2.53, 2.55, 2.57, 2.59, 2.6, 2.6, 2.61, 2.62], "Ni": [2.86, 2.86, 2.9, 2.9, 2.9, 2.91]}, "next_atom_beyond_those_A": 4.06, "Voronoi_volume_A3": 13.0, "from_the_nearest_Ni_site_A": 0.02}, "emptiest_Ni_site_before_it_was_emptied": {"height_A": 2.35, "neighbours_A": {"Al": [2.43, 2.43, 2.47, 2.49, 2.49, 2.5, 2.5, 2.52], "Ni": [2.85, 2.85, 2.89, 2.89, 2.9, 2.9]}, "next_atom_beyond_those_A": 4.01, "Voronoi_volume_A3": 11.8}, "nearest_atom_to_that_site_now_A": 2.31, "Pd_to_that_A": 4.02, "over_the_lowest_form_eV": {"r²SCAN": 0.03}}, {"form": "C", "Pd": {"height_A": 0.0, "neighbours_A": {"Al": [2.53, 2.54, 2.58, 2.58, 2.58, 2.58, 2.59, 2.59], "Ni": [2.86, 2.86, 2.89, 2.89, 2.89]}, "next_atom_beyond_those_A": 4.05, "Voronoi_volume_A3": 13.0, "from_the_nearest_Ni_site_A": 0.01}, "emptiest_Ni_site_before_it_was_emptied": {"height_A": 2.35, "neighbours_A": {"Al": [2.43, 2.43, 2.47, 2.49, 2.49, 2.5, 2.5, 2.52], "Ni": [2.85, 2.85, 2.89, 2.89, 2.9, 2.9]}, "next_atom_beyond_those_A": 4.01, "Voronoi_volume_A3": 11.8}, "nearest_atom_to_that_site_now_A": 2.35, "Pd_to_that_A": 2.89, "over_the_lowest_form_eV": {"r²SCAN": 0.04}}, {"form": "D", "Pd": {"height_A": 0.01, "neighbours_A": {"Al": [2.51, 2.55, 2.56, 2.57, 2.58, 2.58, 2.61, 2.62], "Ni": [2.85, 2.86, 2.87, 2.9, 2.92]}, "next_atom_beyond_those_A": 4.0, "Voronoi_volume_A3": 13.2, "from_the_nearest_Ni_site_A": 0.02}, "emptiest_Ni_site_before_it_was_emptied": {"height_A": 1.26, "neighbours_A": {"Al": [2.45, 2.45, 2.45, 2.46, 2.51, 2.54, 2.54], "Ni": [2.52, 2.82, 2.85, 2.85, 2.88, 2.88]}, "next_atom_beyond_those_A": 3.54, "Voronoi_volume_A3": 12.0}, "nearest_atom_to_that_site_now_A": 2.36, "Pd_to_that_A": 2.88, "over_the_lowest_form_eV": {"r²SCAN": 0.15}}, {"form": "E", "Pd": {"height_A": 1.2, "neighbours_A": {"Al": [2.48, 2.52, 2.52, 2.54, 2.58, 2.59, 2.59], "Ni": [2.59, 2.85, 2.85, 2.86, 2.86]}, "next_atom_beyond_those_A": 3.44, "Voronoi_volume_A3": 13.0, "from_the_nearest_Ni_site_A": 0.06}, "emptiest_Ni_site_before_it_was_emptied": {"height_A": 3.58, "neighbours_A": {"Al": [2.43, 2.46, 2.47, 2.47, 2.47, 2.49, 2.49, 2.5], "Ni": [2.82, 2.83, 2.85, 2.85, 2.9, 2.9]}, "next_atom_beyond_those_A": 4.03, "Voronoi_volume_A3": 11.6}, "nearest_atom_to_that_site_now_A": 2.36, "Pd_to_that_A": 2.85, "over_the_lowest_form_eV": {"r²SCAN": 0.22}}, {"form": "F", "Pd": {"height_A": 2.34, "neighbours_A": {"Al": [2.49, 2.5, 2.53, 2.54, 2.55, 2.55, 2.57, 2.58], "Ni": [2.83, 2.85, 2.87, 2.88, 2.9]}, "next_atom_beyond_those_A": 4.02, "Voronoi_volume_A3": 12.6, "from_the_nearest_Ni_site_A": 0.02}, "emptiest_Ni_site_before_it_was_emptied": {"height_A": 3.58, "neighbours_A": {"Al": [2.43, 2.46, 2.47, 2.47, 2.47, 2.49, 2.49, 2.5], "Ni": [2.82, 2.83, 2.85, 2.85, 2.9, 2.9]}, "next_atom_beyond_those_A": 4.03, "Voronoi_volume_A3": 11.6}, "nearest_atom_to_that_site_now_A": 2.34, "Pd_to_that_A": 2.92, "over_the_lowest_form_eV": {"r²SCAN": 0.37}}, {"form": "G", "Pd": {"height_A": 2.31, "neighbours_A": {"Al": [2.51, 2.53, 2.54, 2.54, 2.56, 2.56, 2.59, 2.6], "Ni": [2.84, 2.84, 2.88, 2.88, 2.93, 2.93]}, "next_atom_beyond_those_A": 4.0, "Voronoi_volume_A3": 12.6, "from_the_nearest_Ni_site_A": 0.1}, "emptiest_Ni_site_before_it_was_emptied": {"height_A": 1.26, "neighbours_A": {"Al": [2.45, 2.45, 2.45, 2.46, 2.51, 2.54, 2.54], "Ni": [2.52, 2.82, 2.85, 2.85, 2.88, 2.88]}, "next_atom_beyond_those_A": 3.54, "Voronoi_volume_A3": 12.0}, "nearest_atom_to_that_site_now_A": 2.19, "Pd_to_that_A": 3.91, "over_the_lowest_form_eV": {"r²SCAN": 0.39}}, {"form": "H", "Pd": {"height_A": 3.57, "neighbours_A": {"Al": [2.5, 2.52, 2.53, 2.53, 2.53, 2.54, 2.55, 2.55], "Ni": [2.85, 2.85, 2.85, 2.87, 2.88]}, "next_atom_beyond_those_A": 4.03, "Voronoi_volume_A3": 12.5, "from_the_nearest_Ni_site_A": 0.03}, "emptiest_Ni_site_before_it_was_emptied": {"height_A": 1.26, "neighbours_A": {"Al": [2.45, 2.45, 2.45, 2.46, 2.51, 2.54, 2.54], "Ni": [2.52, 2.82, 2.85, 2.85, 2.88, 2.88]}, "next_atom_beyond_those_A": 3.54, "Voronoi_volume_A3": 12.0}, "nearest_atom_to_that_site_now_A": 2.33, "Pd_to_that_A": 2.8, "over_the_lowest_form_eV": {"r²SCAN": 0.44}}, {"form": "I", "Pd": {"height_A": 1.22, "neighbours_A": {"Al": [2.5, 2.51, 2.52, 2.56, 2.59, 2.6, 2.61], "Ni": [2.61, 2.82, 2.85, 2.86, 2.91]}, "next_atom_beyond_those_A": 3.36, "Voronoi_volume_A3": 13.3, "from_the_nearest_Ni_site_A": 0.11}, "emptiest_Ni_site_before_it_was_emptied": {"height_A": 0.0, "neighbours_A": {"Al": [2.48, 2.48, 2.52, 2.52, 2.55, 2.55, 2.55, 2.55], "Ni": [2.88, 2.88, 2.88, 2.88, 2.89, 2.89]}, "next_atom_beyond_those_A": 4.04, "Voronoi_volume_A3": 12.3}, "nearest_atom_to_that_site_now_A": 2.41, "Pd_to_that_A": 2.8, "over_the_lowest_form_eV": {"r²SCAN": 0.64}}], "main_hops": [{"hop": 1, "between_forms": ["D", "I"], "atoms_that_move_A": [["Pd", 2.8]], "Pd_at_the_top": {"height_A": 0.61, "neighbours_A": {"Al": [2.33, 2.36, 2.42, 2.54], "Ni": [2.53]}, "next_atom_beyond_those_A": 3.11, "Voronoi_volume_A3": 16.2}, "top_over_its_two_ends_eV": {"r²SCAN": [2.12, 1.63]}, "top_over_the_lowest_form_eV": {"r²SCAN": 2.27}}, {"hop": 2, "between_forms": ["I", "one that isn't listed"], "atoms_that_move_A": [["Ni", 3.05]], "Ni_at_the_top": {"height_A": 0.72, "neighbours_A": {"Al": [2.22, 2.25, 2.42, 2.55], "Pd": [2.5]}, "next_atom_beyond_those_A": 3.01, "Voronoi_volume_A3": 15.5}, "top_over_the_lowest_form_eV": {"r²SCAN": 2.53}}, {"hop": 3, "between_forms": ["D", "B"], "atoms_that_move_A": [["Ni", 2.96]], "Ni_at_the_top": {"height_A": 1.46, "neighbours_A": {"Al": [2.2, 2.23, 2.36, 2.38]}, "next_atom_beyond_those_A": 2.83, "Voronoi_volume_A3": 15.3}, "top": "A saddle that converged only to 0.07 eV/Å.", "top_over_its_two_ends_eV": {"r²SCAN": [2.48, 2.6]}, "top_over_the_lowest_form_eV": {"r²SCAN": 2.63}}, {"hop": 4, "between_forms": ["H", "E"], "atoms_that_move_A": [["Pd", 2.83]], "Pd_at_the_top": {"height_A": 2.53, "neighbours_A": {"Al": [2.27, 2.32, 2.33, 2.42]}, "next_atom_beyond_those_A": 3.01, "Voronoi_volume_A3": 15.9}, "top_over_its_two_ends_eV": {"r²SCAN": [2.71, 2.93]}, "top_over_the_lowest_form_eV": {"r²SCAN": 3.15}}, {"hop": 5, "between_forms": ["one that isn't listed", "one that isn't listed"], "atoms_that_move_A": [["Ni", 2.93]], "Ni_at_the_top": {"height_A": 1.03, "neighbours_A": {"Al": [2.21, 2.25, 2.33, 2.36]}, "next_atom_beyond_those_A": 2.94, "Voronoi_volume_A3": 15.6}, "top": "A saddle that converged only to 0.20 eV/Å.", "top_over_the_lowest_form_eV": {"r²SCAN": 3.24}}, {"hop": 6, "between_forms": ["F", "G"], "atoms_that_move_A": [["Ni", 2.87]], "Ni_at_the_top": {"height_A": 2.59, "neighbours_A": {"Al": [2.14, 2.24, 2.26, 2.35]}, "next_atom_beyond_those_A": 2.89, "Voronoi_volume_A3": 14.8}, "top_over_its_two_ends_eV": {"r²SCAN": [2.94, 2.92]}, "top_over_the_lowest_form_eV": {"r²SCAN": 3.3}}], "lowest_route_along_[1-10]": {"hops_in_a_repeat": 6, "repeat_A": {"[1-10]": 4.05, "[11-1]": 0.0}, "highest_hop": 3, "migration_barrier_eV": {"r²SCAN": 2.63, "PBEsol": 2.51, "RPBE": 2.24}}, "lowest_route_along_[11-1]": {"hops_in_a_repeat": 18, "repeat_A": {"[1-10]": 0.0, "[11-1]": 4.96}, "highest_hop": 6}}], "result": {"in the perfect crystal": {"migration_barrier_eV": {"r²SCAN": 2.74, "PBEsol": 2.59, "RPBE": 2.33}}, "along [1-10]": {"migration_barrier_eV": {"r²SCAN": 2.63, "PBEsol": 2.51, "RPBE": 2.24}}, "segregation_energy_eV_negative_if_bound": {"r²SCAN": -0.27, "PBEsol": -0.28, "RPBE": -0.24}, "easiest_top_over_the_lowest_state_in_the_perfect_crystal_eV": {"r²SCAN": 2.36, "PBEsol": 2.23, "RPBE": 2.0}, "easiest_direction_less_the_perfect_crystal_eV": {"r²SCAN": -0.11, "PBEsol": -0.08, "RPBE": -0.09}, "with_the_segregation_energy_counted": {"about": "That difference plus the segregation energy is the change in the activation energy of the flux that this defect carries, while it's dilute and in equilibrium with the perfect crystal. A strongly bound one soon fills its sites, and then gains less. Another defect may carry more.", "easiest_direction_less_the_perfect_crystal_eV": {"r²SCAN": -0.38, "PBEsol": -0.36, "RPBE": -0.33}, "agreement": "The methods agree on the sign. In r²SCAN, PBEsol and RPBE that flux has a lower activation energy along the boundary. They span 0.05 eV, or 13% of the largest."}, "log10_rates": {"about": "The common logarithm of (kT/h) exp(−E/kT), per second, with that migration barrier as E. The prefactor is assumed, and entropies and correlation are left out, so it may be off by a few powers of ten. It's for a defect that is already there.", "at_100_C": {"easiest direction": {"r²SCAN": -22.6, "PBEsol": -21.0, "RPBE": -17.4, "spread": 5.2}, "perfect crystal": {"r²SCAN": -24.1, "PBEsol": -22.1, "RPBE": -18.6, "spread": 5.5}}, "at_400_C": {"easiest direction": {"r²SCAN": -6.5, "PBEsol": -5.6, "RPBE": -3.6, "spread": 2.9}, "perfect crystal": {"r²SCAN": -7.4, "PBEsol": -6.2, "RPBE": -4.3, "spread": 3.1}}}}, "structures": {"of": "Pd in place of Ni, with one Ni vacancy, at the boundary, relaxed in r²SCAN", "cell_A": [[8.0999, 4.9602, 0.0], [-8.0999, 4.9602, 0.0], [0.0, 0.0, 25.9508]], "boundary_at_z_A": 12.98, "symbols": "Al Al Al Al Al Al Al Al Al Al Al Al Ni Ni Ni Ni Ni Ni Ni Ni Ni Ni Ni Ni Al Al Al Al Al Al Al Al Al Al Al Al Al Al Al Al Al Al Al Al Al Al Al Al Al Al Al Al Al Al Al Al Al Al Al Al Al Al Al Al Al Al Al Al Al Al Al Al Al Al Al Al Al Al Al Al Al Al Al Al Al Al Al Al Al Al Al Al Al Al Al Al Al Al Al Al Ni Ni Ni Ni Ni Ni Ni Ni Ni Ni Ni Ni Ni Ni Ni Ni Ni Ni Ni Ni Ni Ni Ni Ni Ni Ni Ni Ni Ni Ni Ni Ni Ni Ni Ni Ni Ni Ni Ni Ni Ni Ni Ni Ni Ni Ni Ni Ni Ni Ni Ni Ni Ni Ni Ni Ni Ni Ni Ni Ni Ni Ni Ni Ni Ni Ni Ni Ni Ni Ni Ni Ni Ni Ni Pd", "lowest_form_A": [[-1.01, 5.8, 0.0], [-3.04, 7.44, 1.31], [-3.04, 7.44, 24.64], [3.04, 0.83, 0.0], [1.01, 2.48, 1.31], [1.01, 2.48, 24.64], [3.04, 5.8, 0.0], [1.01, 7.44, 1.31], [1.01, 7.44, 24.64], [7.09, 5.8, 0.0], [5.06, 7.44, 1.31], [5.06, 7.44, 24.64], [-1.01, 8.28, 0.0], [-3.04, 9.89, 1.26], [-3.04, 9.89, 24.69], [3.04, 3.32, 0.0], [1.01, 4.93, 1.26], [1.01, 4.93, 24.69], [3.04, 8.28, 0.0], [1.01, 9.89, 1.26], [1.01, 9.89, 24.69], [7.09, 8.28, 0.0], [5.06, 9.89, 1.26], [5.06, 9.89, 24.69], [-1.01, 9.1, 2.38], [-3.04, 5.79, 3.56], [-1.01, 7.46, 4.72], [-3.04, 9.11, 5.91], [-1.02, 5.8, 7.05], [-3.03, 7.46, 8.24], [-1.02, 9.11, 9.41], [-3.04, 5.79, 10.53], [-0.98, 7.5, 11.64], [-3.03, 9.16, 12.97], [-0.98, 7.44, 14.29], [-3.04, 5.77, 15.41], [-1.01, 9.09, 16.54], [-3.04, 7.43, 17.7], [-1.01, 5.78, 18.89], [-3.04, 9.1, 20.04], [-1.01, 7.44, 21.23], [-3.04, 5.79, 22.39], [-1.01, 9.1, 23.57], [3.04, 4.14, 2.38], [1.01, 0.83, 3.56], [3.04, 2.5, 4.73], [1.01, 4.15, 5.9], [3.04, 0.84, 7.05], [1.01, 2.52, 8.28], [3.0, 4.16, 9.41], [1.01, 0.87, 10.56], [2.9, 2.57, 11.61], [1.0, 4.12, 12.95], [2.98, 2.48, 14.28], [1.01, 0.82, 15.37], [3.03, 4.13, 16.54], [1.01, 2.47, 17.71], [3.03, 0.82, 18.89], [1.01, 4.14, 20.04], [3.04, 2.48, 21.23], [1.01, 0.83, 22.39], [3.04, 4.14, 23.57], [3.04, 9.1, 2.38], [1.01, 5.79, 3.56], [3.04, 7.46, 4.72], [1.01, 9.12, 5.91], [3.05, 5.8, 7.05], [1.02, 7.47, 8.24], [3.05, 9.11, 9.4], [1.01, 5.74, 10.58], [3.04, 7.49, 11.66], [1.02, 9.09, 12.97], [3.03, 7.42, 14.27], [1.01, 5.78, 15.36], [3.04, 9.09, 16.54], [1.01, 7.43, 17.7], [3.04, 5.78, 18.89], [1.01, 9.1, 20.04], [3.04, 7.44, 21.23], [1.01, 5.79, 22.39], [3.04, 9.1, 23.57], [7.09, 9.1, 2.38], [5.06, 5.79, 3.56], [7.09, 7.46, 4.73], [5.07, 9.11, 5.9], [7.09, 5.8, 7.05], [5.06, 7.46, 8.24], [7.13, 9.11, 9.41], [5.07, 5.81, 10.59], [7.18, 7.51, 11.62], [5.05, 9.05, 12.97], [7.09, 7.43, 14.26], [5.06, 5.78, 15.35], [7.08, 9.09, 16.54], [5.06, 7.43, 17.7], [7.08, 5.78, 18.89], [5.06, 9.1, 20.05], [7.08, 7.44, 21.23], [5.06, 5.79, 22.39], [7.09, 9.1, 23.57], [-1.01, 6.61, 2.35], [-3.04, 8.29, 3.58], [-1.01, 4.98, 4.72], [-3.04, 6.64, 5.87], [-1.01, 8.27, 7.09], [-3.03, 9.94, 8.25], [-0.99, 6.61, 9.38], [-3.08, 8.3, 10.61], [-1.02, 5.03, 11.72], [-1.01, 4.98, 14.25], [-3.04, 8.28, 15.33], [-1.01, 6.59, 16.57], [-3.04, 9.91, 17.7], [-1.01, 8.25, 18.86], [-3.04, 6.63, 20.07], [-1.01, 4.97, 21.22], [-3.04, 8.28, 22.37], [-1.01, 6.6, 23.6], [3.04, 1.65, 2.35], [1.01, 3.33, 3.58], [3.04, 0.02, 4.72], [1.01, 1.68, 5.88], [3.03, 3.31, 7.11], [1.01, 5.0, 8.19], [3.05, 1.64, 9.37], [3.01, 0.08, 11.69], [1.0, 1.64, 12.98], [3.02, 0.01, 14.25], [0.99, 3.31, 15.35], [3.03, 1.64, 16.56], [1.01, 4.94, 17.71], [3.04, 3.29, 18.86], [1.01, 1.67, 20.07], [3.04, 0.01, 21.22], [1.01, 3.32, 22.37], [3.04, 1.64, 23.6], [3.04, 6.61, 2.35], [1.01, 8.29, 3.59], [3.04, 4.98, 4.73], [1.01, 6.63, 5.89], [3.04, 8.27, 7.08], [1.01, 9.95, 8.24], [3.02, 6.6, 9.39], [1.03, 8.3, 10.6], [3.05, 5.04, 11.73], [1.02, 6.59, 12.94], [3.04, 4.99, 14.24], [1.03, 8.27, 15.34], [3.04, 6.59, 16.56], [1.01, 9.91, 17.72], [3.04, 8.25, 18.86], [1.01, 6.63, 20.07], [3.04, 4.97, 21.22], [1.01, 8.28, 22.37], [3.04, 6.6, 23.6], [7.09, 6.61, 2.35], [5.06, 8.29, 3.58], [7.09, 4.98, 4.73], [5.07, 6.64, 5.87], [7.1, 8.27, 7.11], [5.06, 9.93, 8.22], [7.06, 6.6, 9.37], [5.1, 8.29, 10.61], [7.1, 5.06, 11.71], [5.06, 6.62, 12.96], [7.1, 4.98, 14.24], [5.06, 8.26, 15.32], [7.08, 6.59, 16.55], [5.06, 9.9, 17.73], [7.08, 8.25, 18.86], [5.06, 6.63, 20.07], [7.09, 4.97, 21.22], [5.06, 8.28, 22.37], [7.09, 6.6, 23.6], [-3.06, 6.62, 12.96]], "top_of_the_easiest_route_A": [[-1.01, 5.8, 0.0], [-3.04, 7.44, 1.31], [-3.04, 7.44, 24.64], [3.04, 0.83, 0.0], [1.01, 2.48, 1.31], [1.01, 2.48, 24.64], [3.04, 5.8, 0.0], [1.01, 7.44, 1.31], [1.01, 7.44, 24.64], [7.09, 5.8, 0.0], [5.06, 7.44, 1.31], [5.06, 7.44, 24.64], [-1.01, 8.28, 0.0], [-3.04, 9.89, 1.26], [-3.04, 9.89, 24.69], [3.04, 3.32, 0.0], [1.01, 4.93, 1.26], [1.01, 4.93, 24.69], [3.04, 8.28, 0.0], [1.01, 9.89, 1.26], [1.01, 9.89, 24.69], [7.09, 8.28, 0.0], [5.06, 9.89, 1.26], [5.06, 9.89, 24.69], [-1.01, 9.09, 2.38], [-3.03, 5.78, 3.55], [-1.0, 7.43, 4.71], [-3.03, 9.1, 5.92], [-0.98, 5.76, 7.02], [-3.02, 7.44, 8.22], [-0.97, 9.04, 9.39], [-3.02, 5.77, 10.46], [-0.95, 7.21, 11.64], [-3.05, 9.15, 12.98], [-0.99, 7.55, 14.26], [-3.05, 5.84, 15.44], [-1.04, 9.18, 16.53], [-3.05, 7.48, 17.72], [-1.02, 5.84, 18.89], [-3.05, 9.13, 20.05], [-1.02, 7.48, 21.23], [-3.04, 5.8, 22.4], [-1.02, 9.1, 23.57], [3.04, 4.13, 2.38], [1.02, 0.82, 3.55], [3.04, 2.48, 4.72], [1.02, 4.13, 5.91], [3.04, 0.82, 7.04], [1.03, 2.45, 8.24], [3.05, 4.1, 9.42], [1.07, 0.72, 10.57], [3.01, 2.5, 11.64], [0.96, 4.14, 12.94], [3.01, 2.56, 14.32], [0.95, 0.92, 15.41], [3.02, 4.18, 16.55], [0.98, 2.55, 17.71], [3.02, 0.86, 18.91], [1.0, 4.18, 20.05], [3.03, 2.51, 21.23], [1.0, 0.84, 22.4], [3.03, 4.14, 23.57], [3.04, 9.09, 2.38], [1.02, 5.78, 3.55], [3.05, 7.44, 4.72], [1.04, 9.09, 5.9], [3.06, 5.76, 7.06], [1.05, 7.42, 8.22], [3.1, 9.06, 9.42], [1.01, 5.71, 10.58], [3.19, 7.47, 11.65], [1.05, 9.08, 12.98], [2.99, 7.46, 14.33], [0.98, 5.85, 15.35], [3.0, 9.14, 16.6], [0.99, 7.5, 17.72], [3.02, 5.81, 18.91], [0.99, 9.14, 20.06], [3.02, 7.46, 21.25], [1.01, 5.8, 22.4], [3.03, 9.1, 23.58], [7.09, 9.09, 2.38], [5.07, 5.78, 3.56], [7.09, 7.43, 4.72], [5.08, 9.08, 5.88], [7.1, 5.77, 7.06], [5.08, 7.43, 8.28], [7.09, 9.08, 9.38], [5.1, 5.79, 10.61], [7.26, 7.0, 11.78], [4.82, 9.08, 13.32], [7.03, 7.58, 14.28], [5.05, 5.83, 15.38], [7.07, 9.19, 16.54], [5.04, 7.47, 17.78], [7.06, 5.84, 18.9], [5.05, 9.13, 20.07], [7.08, 7.48, 21.24], [5.05, 5.8, 22.4], [7.09, 9.11, 23.57], [-1.01, 6.6, 2.35], [-3.03, 8.27, 3.59], [-1.0, 4.95, 4.71], [-3.03, 6.62, 5.87], [-0.98, 8.24, 7.07], [-3.01, 9.93, 8.28], [-0.97, 6.59, 9.31], [-3.0, 8.24, 10.61], [-1.02, 5.07, 14.15], [-3.05, 8.33, 15.35], [-1.02, 6.7, 16.56], [-3.06, 9.96, 17.73], [-1.03, 8.32, 18.87], [-3.05, 6.66, 20.07], [-1.02, 5.0, 21.22], [-3.04, 8.3, 22.37], [-1.01, 6.61, 23.6], [3.04, 1.64, 2.35], [1.02, 3.32, 3.58], [3.04, 0.0, 4.72], [1.01, 1.66, 5.86], [3.04, 3.29, 7.09], [1.03, 4.94, 8.25], [3.05, 1.61, 9.37], [0.96, 3.23, 10.62], [3.08, 0.02, 11.72], [1.13, 1.63, 13.03], [2.92, 0.12, 14.34], [0.96, 3.41, 15.32], [3.01, 1.69, 16.6], [1.0, 5.02, 17.71], [3.02, 3.33, 18.86], [0.99, 1.71, 20.08], [3.02, 0.03, 21.24], [1.01, 3.34, 22.37], [3.04, 1.65, 23.6], [3.04, 6.6, 2.35], [1.03, 8.28, 3.58], [3.05, 4.96, 4.74], [1.04, 6.62, 5.86], [3.08, 8.24, 7.11], [1.04, 9.88, 8.22], [3.03, 6.56, 9.39], [1.08, 8.17, 10.64], [3.04, 5.02, 11.71], [1.07, 6.6, 12.97], [3.03, 5.04, 14.24], [0.99, 8.36, 15.35], [3.02, 6.63, 16.6], [0.98, 9.98, 17.74], [3.01, 8.29, 18.91], [1.0, 6.67, 20.08], [3.03, 4.99, 21.23], [1.0, 8.3, 22.38], [3.03, 6.61, 23.61], [7.09, 6.6, 2.35], [5.07, 8.27, 3.57], [7.1, 4.95, 4.74], [5.07, 6.61, 5.88], [7.09, 8.23, 7.09], [5.08, 9.92, 8.14], [7.13, 6.56, 9.39], [6.05, 8.85, 11.51], [7.12, 4.7, 11.67], [5.08, 6.65, 13.0], [7.08, 5.13, 14.18], [5.01, 8.29, 15.52], [7.05, 6.68, 16.56], [5.05, 9.95, 17.76], [7.08, 8.32, 18.88], [5.04, 6.65, 20.1], [7.07, 5.0, 21.22], [5.06, 8.3, 22.38], [7.08, 6.61, 23.6], [-3.05, 6.57, 12.94]]}, "notes_on_the_results": {"doubts": ["For Pd in place of Ni, with one Ni vacancy, at the boundary: in this narrow cell it can travel through its periodic image, by a closed row of displaced atoms or by leaving a part of itself behind, which is no lone defect's route. Such forms, and the hops whose proposed paths do so, were set aside. "]}, "run_times": ["search for forms and paths on the learned potential PET-MAD, 2 runs (175 atoms): 1,698 to 2,356 s each on 16 vCPUs (AMD EPYC, Intel Xeon).", "r²SCAN relaxations of forms, paths and saddles in the DFT code, 21 runs (175 atoms): 17 to 179 s each on one H100.", "force constants on the learned potential PET-MAD, from which DFT's optimiser starts, 17 runs (175 atoms): 35 to 237 s each on 8 vCPUs (AMD EPYC, Intel Xeon).", "search for forms and paths on the learned potential PET-MAD, 15 runs (127 to 175 atoms): 3 to 472 s each on 8 vCPUs (AMD EPYC, Intel Xeon).", "r²SCAN single point, with a search for lower electronic states, in the DFT code, 19 runs (127 to 175 atoms): 34 to 57 s each on one H100.", "PBEsol stresses of the perfect crystal, for its lattice, in the DFT code (2 atoms): 5 s on 16 vCPUs (AMD EPYC).", "PBEsol single point, with a search for lower electronic states, in the DFT code, 7 runs (127 to 175 atoms): 18 to 27 s each on one H100.", "RPBE stresses of the perfect crystal, for its lattice, in the DFT code (2 atoms): 7 s on 16 vCPUs (AMD EPYC).", "RPBE single point, with a search for lower electronic states, in the DFT code, 8 runs (127 to 175 atoms): 18 to 29 s each on one H100.", "r²SCAN single point, with a search for lower electronic states, in the DFT code, 2 runs (128 to 176 atoms): 32 to 45 s each on one H200.", "PBEsol single point, with a search for lower electronic states, in the DFT code, 2 runs (128 to 176 atoms): 20 to 24 s each on one H200.", "RPBE single point, with a search for lower electronic states, in the DFT code (176 atoms): 21 s on one H200.", "r²SCAN relaxations of forms, paths and saddles in the DFT code, 5 runs (127 atoms): 207 to 556 s each on 8 vCPUs (AMD EPYC 9755)."]}